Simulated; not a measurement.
{"formula": "Ba3Ga3N5", "space_group": "C2/c", "property": "Bader charges", "method": {"name": "r²SCAN, with Bader's analysis of the density", "program": "our DFT code", "known_error": "In our tests on over 100 crystals, our DFT code's and VASP's mean charges of an element differed by 0.01 e in the median, and by about 0.3 e at most, in perchlorates, where our DFT code's match a calculation with all the electrons."}, "notes": ["Sites are numbered by element in the order of the structure's list, and are given only where an element's atoms differ by 0.05 e or more.", "A Bader charge is not an oxidation state: in a salt it's usually smaller, and in an alloy it also counts how the atoms share the space.", "Our own script averages the atoms' charges, and gives any maximum of the density on a bond between two like atoms of a non-metal or metalloid to those atoms.", "The remaining notes are on the crystal's structure and ground state.", "The gap in r²SCAN is typically 20 to 30% too narrow, by our tests."], "caution": "The crystal's structure or ground state is in some doubt; see the notes after the results.", "values": {"mean_charges_e": {"Ba": 1.42, "Ga": 1.46, "N": -1.73}, "charges_of_unlike_sites_e": {"N1": -1.72, "N2": -1.7, "N3": -1.71, "N4": -1.75, "N5": -1.75}, "mean_basin_volumes_Å3": {"Ba": 25.2, "Ga": 10.5, "N": 16.9}}, "structure": {"cell": {"a": 16.783, "b": 8.333, "c": 11.651, "beta": 109.81}, "sites": [["Ba", "4e", 0, 0.1554, 0.25], ["Ba", "4e", 0, 0.6617, 0.25], ["Ba", "8f", 0.189, 0.4096, 0.3841], ["Ba", "8f", 0.206, 0.1248, 0.8374], ["Ga", "8f", 0.0793, 0.0675, 0.9984], ["Ga", "8f", 0.0796, 0.4355, 0.0568], ["Ga", "8f", 0.0977, 0.245, 0.5497], ["N", "8f", 0.0302, 0.3987, 0.4211], ["N", "8f", 0.0446, 0.0743, 0.617], ["N", "8f", 0.137, 0.2682, 0.0031], ["N", "8f", 0.1514, 0.1033, 0.4612], ["N", "8f", 0.1564, 0.4079, 0.6735]], "relaxed_in": "r²SCAN", "starting_structure": "a measured one from the Crystallography Open Database"}, "ground_state": {"method": "r²SCAN", "program": "our DFT code", "energy_above_hull_meV_per_atom": 8, "magnetic_order": "none"}, "notes_on_the_results": {"notes": ["The remaining notes are on the crystal's structure and ground state.", "Learned potentials relaxed some other structures of this formula and put them higher, and DFT didn't calculate them, so one may still be lower."]}, "run_times": {"this_property": ["Our DFT code, r²SCAN single point with Bader charges (44 atoms, 72 k-points): 45 s on 16 vCPUs (AMD EPYC)."]}}